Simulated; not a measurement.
{"formula": "ZrW6Mo5", "space_group": "Immm", "property": "orbital make-up of the electronic states", "method": {"name": "r²SCAN, with Löwdin's projections of the states", "program": "our DFT code", "known_error": "In our tests on 61 crystals, our DFT code and VASP agreed within 0.05 eV on a centre and 1 point on a share nine times in ten, but another choice of orbitals often changes a share by 10 to 60% of itself, and typically moves a centre by 0.1 eV, or by 0.3 for an early metal's d and 0.7 for a metal's p."}, "notes": ["Our DFT code projects the states on free atoms' orbitals, made orthogonal by Löwdin's method, and our own script averages over energy, so counts and shares are approximate.", "A shell's centre is the mean energy of the middle 80% of its filled states, over all its element's atoms, and its marks are the means around their 10% and 90% points. Its count includes its share of the bonds, so a formally empty shell has one too.", "Energies are from the Fermi level, and states are counted down to −17 eV. A shell may have gaps between its marks, so its centre is a mean and needn't be a level. Weight in a distant band can pull a mark far out, and the centre too.", "Densities of states are of both spins, and are converged to about 5%, except beside narrow peaks and in dips. Those at the Fermi level are averaged over about 0.1 eV, so beside a steep edge they take in its tail.", "The rest of the states lies in shells that aren't named, such as most elements' outer s, or in no orbital, as between the atoms. Most metals' empty p shells aren't projected on, so their neighbours' counts and shares take in part of that weight.", "These states are calculated without spin–orbit coupling, which would split W 5d."], "structure": {"cell": {"a": 4.503, "b": 6.375, "c": 13.502}, "sites": [["Zr", "2a", 0, 0, 0], ["W", "4h", 0, 0.2432, 0.5], ["W", "8l", 0, 0.2534, 0.1696], ["Mo", "2d", 0.5, 0, 0.5], ["Mo", "4i", 0, 0, 0.3335], ["Mo", "4j", 0.5, 0, 0.1682]], "relaxed_in": "r²SCAN", "starting_structure": "a calculated one from the Alexandria database"}, "values": {"filled_shells": {"Zr 4d": {"electrons_per_atom": 3.3, "centre_eV": -2.38, "lower_mark_eV": -4.8, "upper_mark_eV": -0.7}, "W 5d": {"electrons_per_atom": 4.8, "centre_eV": -2.72, "lower_mark_eV": -4.7, "upper_mark_eV": -0.9}, "Mo 4d": {"electrons_per_atom": 5.2, "centre_eV": -2.86, "lower_mark_eV": -4.9, "upper_mark_eV": -1.1}}, "states_at_the_fermi_level_per_eV_per_atom": 0.43, "mean_states_per_eV_per_atom_in_ranges_from_the_fermi_level": {"−1.5 to 0 eV": 0.77, "−0.3 to 0 eV": 0.45, "0 to 0.3 eV": 0.41, "0 to 1.5 eV": 0.65}, "shares_at_the_fermi_level_percent": {"W 5d": 41, "Mo 4d": 36, "Zr 4d": 6, "the rest": 17}, "states_at_the_fermi_level_per_eV_per_atom_of_its_element": {"Zr 4d": 0.29, "W 5d": 0.36, "Mo 4d": 0.37}}, "ground_state": {"method": "r²SCAN", "program": "our DFT code", "energy_above_hull_meV_per_atom": 66, "magnetic_order": "none"}, "notes_on_the_results": {"notes": ["Within 1.5 eV of the Fermi level the density of states, per eV and atom and averaged over about 0.1 eV, is highest (1.53) at the lower end of that range. Within 1.5 eV of the Fermi level it is lowest (0.36) at +0.30 eV."]}, "run_times": {"this_property": ["Our DFT code, r²SCAN single point with density of states (12 atoms, 8×8×8 k-mesh, 15×15×15 k-mesh for the density of states): 46 s on 16 vCPUs (AMD EPYC)."]}}